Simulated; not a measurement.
{"film": "Mo", "face": "Mo(111)", "precursor": "Mo(C6H6)2", "co_reactants": ["H2O"], "abbreviations": {"C6H6": "benzene, C6H6"}, "about": "A calculated cycle of thermal atomic layer deposition (ALD), in growth on one face of the film itself, so it says nothing of nucleation on another material. Its values are calculated, and use a measurement only where they say so. The precursor and the process may never have been tried, and volatility wasn't calculated. * marks an adsorbed species, (g) a gas and (s) a solid. Formulas show which atoms are joined, and no multiple bonds.", "caveat": "In rev-vdW-DF2's tests of this slab with Cl, CO and an adatom, a finer k-mesh than the energies' moved an energy of adsorption by up to 0.03 eV (1.5%), a wider cell (where the site was the same) by 0.010 eV (0.6%), and more held layers by 0.06 eV (3.7%), where the percentages are of those energies' mean size.", "series": ["Thermal ALD on Mo(111) with H2O, in which the metal's precursor changes", "Thermal ALD on Mo(111) from Mo(C6H6)2, in which the co-reactant changes", "Thermal ALD from Mo(C6H6)2 and H2O, in which the film or its face changes"], "conditions": "Mo(C6H6)2 at 10 Pa for 2 s, then H2O at 100 Pa for 10 s, each followed by 5 s in vacuum.", "method": {"slab": "The slab was cut from the crystal at rev-vdW-DF2's lattice (a = 3.149 Å), and is 9.7 Å thick, with its lowest 50% of atoms held. In rev-vdW-DF2 its surface energy is 8% above that of the lowest face that was tried, (110).", "dft": "Plane-wave PAW DFT in our DFT code. Each adsorbed fragment and each step was calculated alone on a slab about 11 to 14 Å wide. Learned potentials proposed poses and paths, and rev-vdW-DF2 gave the structures and the adsorbates' harmonic vibrations. r²SCAN+rVV10, optB88-vdW and RPBE are single points on those. optB88-vdW is close kin to rev-vdW-DF2, so their agreement shows little. RPBE has no dispersion, and can leave a molecule unbound on those structures, which acts as a false barrier to its landing, so its kinetics means little for bulky precursors.", "network": "The steps were listed by rule: the loss of each ligand, the scissions of small fragments, chosen transfers of H and of ligands, and the ways to volatile products. A step outside that list may be faster. A metal complex or silane that any of our cycles doses is taken only in the pose in which it lands, even where a step makes it on the face. Some have a form that is lower by 0.2 to about 2 eV, so such a step can be far too slow. A larger ligand breaks down only by the one or two routes that a rough search with the learned potential PET-MAD found easiest, and takes H in one order. That choice matters: for one Ru precursor, adding other cycles' carbon fragments cut the growth 7 to 600 times, and the precursor's own deposition thousands of times.", "rates": "Harmonic transition-state theory, on the adsorbates' own modes less a saddle's lowest, with those under 50 cm⁻¹ raised to that, and ideal gases with their full entropy. There's no tunnelling, and equivalent paths count once. Diffusion and a molecule's landing in its adsorbed state are assumed to have no barrier. An atom joins or leaves a solid, with no barrier, as a bare adatom. On a flat face a lone one usually lies well above the solid, so the last ligand may leave more easily at a real step or island. A metal atom can also do so with one of the face's O, as at a kink, and in a further run with one halogen. Either can give etching, which may or may not be real. Where DFT's layers of a compound film's own elements, or of Al or Zn, gather into islands, atoms also pass straight between those and the solids, which can speed etching as well as growth, though a step's values are a lone adatom's. Other atoms first have to leave theirs.", "simulation": "Our own mean-field rate equations, with 15 sites a nm² and nothing fitted to measurements, ran from the clean face for up to 100 cycles. Residues can go on building up for thousands, so even a growth that isn't marked as still changing may later fall, or stop. By-products never return, one with a metal, Si or B but no C or H leaves no faster than its vapour pressure in that functional allows (where it isn't also a reactant, and the calculated solids and 100 Pa of O2 can make it up; RPBE's is often many powers of ten above the others', and can give false etching), and the face keeps its structure. In a cycle, residues stay on top and block the face, and a solid that their chemical potentials favour is only noted. The precursor was also run by itself, on the steps that all its cycles on this face share, and once more with its metal's carbides, nitrides, oxides and phosphides free to grow and one atomic layer of the film within reach. Any carbon of its own can also become graphite, with no barrier, in a third such run, and in no other. In those three its own O, and its N except on a nitride, are crowded as its other fragments are. No other solid has a surface of its own, so the model can miss the growth of an oxide that ends a real window. The cycles ended sooner only where they repeated exactly, or were very slow to integrate. Any others are marked as still changing if their deposit varied by over 5% plus 0.005 atoms a nm² in the last 30, unless they swing. A swing's mean can depend on the time steps. Bare foreign adatoms that are under 1e-20 a site name no solid, unless the face also holds islands of them, or bare carbon chains.", "crowding": "A fragment's binding weakens as in DFT's layers of it, or of one with the same two or more atoms other than H, and steeply beyond the densest, which a small cell can make too sharp for a large ligand. Any other, and NH3, is raised by the layer's spreading pressure times its van der Waals footprint, and if it's volatile by at most its binding. Any attraction in DFT's layers is left out, unless single atoms gather into islands. A gas with a calculated vapour pressure counts as volatile above 1e-4 Pa, a sharp switch that can itself start or stop the growth. Only this cycle's own layers lend their curves, so another cycle on this face may crowd the same fragment differently. A molecule that may lie on top of the layer takes almost no room, so one that evaporates slowly can pile up past a layer. A metal complex's saddle is raised as its reactants are, and any other by the mean of its two sides. There are no hydrogen bonds between unlike species, so NH3 and H2O are hindered too much. In 5678 of our rev-vdW-DF2 calculations of a fragment or a saddle in a layer of another, made after this rule was chosen, the mean rise was 0.52 eV, and 0.80 eV by this rule, whose mean error was 0.50 eV (77% of the rises' mean size). 40% of those layers were of O, CO, Cl or F, and 75% on pure metals. A full layer can jam, since a step's products need their whole size in it, which can give a false lack of growth. Growth can be very sensitive to those sizes: making one residue 7% smaller cut one cycle's a hundredfold, and giving fragments that differ only in H their own sizes, in place of one, moved some onsets by over 200 K, in several functionals alike. The model also assumes that H crowds only H, that bare metal atoms crowd only each other, that a co-reactant's own O, N, halogen, Si, B, Al or Zn species crowd only each other (but for O beside a halide or oxide precursor), and that all the rest crowd each other. In DFT's layers those groups do crowd each other. The assumption stands in for a real layer's defects and for reactions on top of it, so the groups' amounts can add up to more than a real face holds. One further run has a single group. Where a layer was calculated in two cells, and its lone fragment binds more strongly in the wider one than in the narrower, that gain is left out, as is any smaller repulsion."}, "checks_against_measurements": ["This model missed our pass mark against published processes (70% of each outcome right, and temperatures within 50 K, better than guessing their median and 75% in order). So did an earlier version, whose cases guided its changes. It ran at its own doses, on flat faces, and is fitted to no case, but wasn't built blind to any. Growth counted, self-limited or not, at any temperature that the paper tried, unless one foreign solid stayed favoured. The figures are rev-vdW-DF2's. Its new cases are too few for a pass. Of 6 processes that grew the metal, it grew it in 3, but all of those are just old cases with one more dose. In 6 that grew an oxide or a nitride, it grew no metal, but nothing else either. For 7 precursors, its temperatures of decomposition were a mean 219 K from the published ones (42% of the absolute temperature; +162 K with its sign), or 120 K (23%; +40 K) if their carbon can become graphite, against 85 K for guessing their median. Many of the published ones are only upper bounds, and one is disputed. On the old cases, which are no test of the changes, it grew the metal in 19 of the 24 that did (RPBE in 4, and rev-vdW-DF2 in 2 if every adsorbate crowds every other), and wrongly in 3 of the 11 that didn't. It was off by 78 K (16%; +58 K) in 18 lowest reported temperatures of growth, against 47 K for guessing, and by 267 K (50%; +255 K) in 8 of decomposition, or 126 K (24%; +37 K) with graphite, against 86 K. Temperatures outside 50 to 650 °C count as those ends, and without graphite 9 of the 15 precursors didn't decompose below 650 °C. Most of the processes that grew the metal burn the ligands of Ru, Rh or Ir, and none confirms the model's growth from a chloride, or of a silicide or an aluminide.", "The model also missed our pass mark on published processes for Co, Cu, Ni, Pt, W and four nitrides, with no silicide or aluminide among them. They were listed beforehand, but the model was then changed after runs on closely related cycles, and a few weren't calculated. In rev-vdW-DF2 it grew the metal in 13 of 15 that did (7 if every adsorbate crowds every other, and 4 in RPBE), though two of those were only a Cu precursor's own decomposition. The count stayed at 13 until more of nitrogen's steps were added, which made it 14, but that came after these results had been seen, so the gain is no test. It grew the metal in just 2 of 12 more that had been set aside as poorer tests. It grew a conducting nitride in 2 of 10 that did, and only from 450 °C. Of 28 that gave an oxide, another nitride or nothing, it wrongly grew the conductor in 11 (4 with that crowding), and nothing in 14. With O₂ or O₃ as the only co-reactant, all 12 processes of Co, Cu, Ni and W really gave oxides, but it gave the metal in 7. It was off by a mean 122 K (23% of the absolute temperature; +89 K with its sign) in 11 lowest reported temperatures of growth, most of all on the nitrides, against 79 K for guessing their median. In 11 temperatures of decomposition, many only bounds and none on Cu or Ni, it was off by 264 K (51%; +264 K), or 135 K (26%; +84 K) with graphite, against 66 K. Those figures count as 650 °C the 2 that didn't grow below that, and the 7 that didn't decompose (1 with graphite).", "Against the tabulated enthalpies of 26 whole reactions of 12 precursors (halides, carbonyls and RuO₄), for each molecule of precursor, the mean absolute error was 1.57 eV (47% of the mean size) in rev-vdW-DF2, 1.59 (47%) in r²SCAN+rVV10, 1.94 (57%) in optB88-vdW and 1.76 (52%) in RPBE. Every one was too far uphill in every method, so the methods' spread doesn't show this error. VASP repeated three of them in all but RPBE, and was a further 0.05 to 0.36 eV uphill (2% to 13% of the error). In rev-vdW-DF2, 93 differences between them of over 0.3 eV (5.1 on average) were 15% off, and 95% had the right sign. So rev-vdW-DF2 missed our pass mark (0.5 eV and 15%). For 3 that burn two precursors' ligands, the mean absolute error was 5.53 eV (8.9% of the mean size) in rev-vdW-DF2, 4.46 (7.1%) in r²SCAN+rVV10, 5.67 (9.1%) in optB88-vdW and 4.88 (7.8%) in RPBE. So rev-vdW-DF2 missed our pass mark (the same).", "Against 15 barriers of small molecules on Ru, Rh, Ir and NiAl, derived from measurements (three are those of functionals that match molecular beams, one of them RPBE), the mean absolute error was 0.41 eV (46% of the mean size) in rev-vdW-DF2, 0.50 (55%) in r²SCAN+rVV10, 0.35 (39%) in optB88-vdW and 0.16 (18%) in RPBE. On average rev-vdW-DF2 put the 7 from the gas 0.56 eV (77%) too low, the 5 splittings on the surface 0.29 eV (31%) too low and the 3 recombinations 0.28 eV (22%) too high. In rev-vdW-DF2, 29 differences between them of over 0.2 eV (0.87 on average) were 58% off, and 86% had the right sign. So rev-vdW-DF2 missed our pass mark (0.2 eV and 25%, with differences under 50% off and 85% right in sign). RPBE met it. Trends between faces are barely tested. No measured case had a halogen, a precursor or a large ligand, or was on Mo or a silicide.", "Against 9 binding energies of H, O and small molecules on Ru, Rh and Ir, derived from measurements, the mean absolute error was 0.33 eV (29% of the mean size) in rev-vdW-DF2, 0.49 (43%) in r²SCAN+rVV10, 0.33 (29%) in optB88-vdW and 0.29 (25%) in RPBE. In rev-vdW-DF2, all of them were too strong. RPBE's error is mostly that of NH₃ and two alkanes, which it binds too weakly or not at all. In rev-vdW-DF2, 7 differences between them of over 0.2 eV (0.61 on average) were 25% off, and 100% had the right sign. So rev-vdW-DF2 missed our pass mark (0.2 eV and 25%, with differences under 50% off and 85% right in sign). Trends between faces are barely tested. No measured case had a halogen, a precursor or a large ligand, or was on Mo or a compound."], "this_network": {"fragments": 53, "steps": {"with a saddle": 74, "with no saddle on their lowest proposed path": 1, "with an estimated top": 1, "dropped, since a fragment of theirs falls apart by itself": 1}, "layers": 11}, "how_steps_are_given": "Each functional's list is the reaction energy and the barrier (electronic, in eV), and log10 of the rate constant per second at 200, 300 and 400 °C. All are for the bare face, and count from reactants that lie apart, so crowding changes them. A rate is the constant times each reactant's coverage, and a landing's is for one site at its dose's pressure. The bonds and the prefactor are rev-vdW-DF2's, and the prefactor goes with the electronic barrier at 300 °C. The lists of fastest steps rank only scissions, chosen transfers and desorption, and not additions or most other reverse steps, which may be faster.", "cycle": {"simulation": "rev-vdW-DF2's at 375 °C", "outcome": "self-limited growth", "its last cycle's balance for each Mo atom, to two figures, without traces but with side reactions, which an endless supply of gas can make huge": "Mo(C6H6)2(g) + 23 H2O(g) → Mo(s) + 11 CO2(g) + 0.92 CO(g) + 29 H2(g)", "route": "One closed route along that cycle's net flows, for one unit of Mo. Others run beside it, so its net reaction needn't be the balance.", "net": {"reaction": "Mo(C6H6)2(g) + 24 H2O(g) → Mo(s) + 12 CO2(g) + 30 H2(g)", "electronic energy, and free energy at 200, 300 and 400 °C with each gas at 1 bar, in eV": {"rev-vdW-DF2": [9.6, -4.23, -6.03, -7.91], "r²SCAN+rVV10": [11.9, -1.93, -3.73, -5.61], "optB88-vdW": [8.33, -5.5, -7.3, -9.19], "RPBE": [8.4, -5.43, -7.23, -9.12]}, "agreement": "The functionals agree on the sign at 300 °C, where they differ by up to 3.57 eV, or 59% of its mean size.", "by_other_methods": {"about": "Enthalpy at 298 K, partly from measurement. The gases and the solid's free atoms are in each method, in Gaussians, with rev-vdW-DF2's vibrations. The atoms condense by their elements' measured enthalpies of sublimation (CRC Handbook, 2000), and a compound forms from its elements in rev-vdW-DF2. It has no spin–orbit coupling, whose lowering of a heavy atom would put deposition further downhill. No rate or simulation uses it. Against the tabulated enthalpies of 12 reductions of gaseous halides and oxides by H₂, the mean absolute error was 0.46 eV (20% of the mean size) in ωB97M-V, 0.55 (23%) in ωB97M(2) and 0.35 (15%) in CCSD(T). So ωB97M-V missed our pass mark (0.5 eV and 15%). On the 26 reactions by which the slabs' methods were checked, the mean absolute error was 0.72 eV (21% of the mean size) in ωB97M-V, 0.85 (25%) in ωB97M(2) and 0.32 (9.4%) in CCSD(T). On the 3 that burn ligands, the mean absolute error was 1.68 eV (2.7% of the mean size) in ωB97M-V, 1.68 (2.7%) in ωB97M(2) and 0.32 (2.1%) in CCSD(T) (on the 1 that gave a value). No scored case had Rh or Ir.", "enthalpy_at_25_°C_eV": {"CCSD(T)": 8.51, "ωB97M-V": 8.07, "ωB97M(2)": 8.0}}}, "doses": [{"dose": "Mo(C6H6)2", "sum": "Mo(C6H6)2(g) → Mo(s) + 6 H2(g) + 6 C2*", "steps": [{"step": "Mo(C6H6)2(g) → Mo(C6H6)2*", "rev-vdW-DF2": [-1.42, 0.0, 3.7, 3.7, 3.6], "r²SCAN+rVV10": [-1.73, 0.0, 3.7, 3.7, 3.6], "optB88-vdW": [-1.37, 0.0, 3.7, 3.7, 3.6], "RPBE": [0.3, 0.3, -2.8, -2.2, -1.8]}, {"step": "Mo(C6H6)2* → Mo(cyclo[CCHCHCHCHCH])(C6H6)* + H*", "rev-vdW-DF2": [-3.91, 0.54, 8.9, 9.8, 10.3], "r²SCAN+rVV10": [-4.18, 0.61, 8.2, 9.1, 9.8], "optB88-vdW": [-3.75, 0.56, 8.7, 9.6, 10.2], "RPBE": [-2.92, 0.63, 8.0, 9.0, 9.7], "bonds_at_the_saddle": "C–H 1.66 Å", "log10_prefactor": 14.5}, {"step": "Mo(cyclo[CCHCHCHCHCH])(C6H6)* → Mo(C6H6)* + cyclo[CCHCHCHCHCH]*", "rev-vdW-DF2": [-0.22, 0.19, 11.1, 11.4, 11.5], "r²SCAN+rVV10": [-0.32, 0.11, 11.9, 12.0, 12.1], "optB88-vdW": [-0.17, 0.35, 9.5, 10.0, 10.4], "RPBE": [-0.56, 0.38, 9.1, 9.7, 10.1], "bonds_at_the_saddle": "Mo–C 3.35 Å", "log10_prefactor": 13.0}, {"step": "Mo(C6H6)* → Mo(cyclo[CCHCHCHCHCH])* + H*", "rev-vdW-DF2": [-0.16, 0.82, 5.8, 6.9, 7.8], "r²SCAN+rVV10": [-0.26, 0.86, 5.3, 6.6, 7.5], "optB88-vdW": [-0.06, 0.94, 4.6, 5.9, 6.9], "RPBE": [0.25, 1.28, 0.9, 2.9, 4.3], "bonds_at_the_saddle": "C–H 1.74 Å", "log10_prefactor": 14.1}, {"step": "Mo(cyclo[CCHCHCHCHCH])* → Mo* + cyclo[CCHCHCHCHCH]*", "note": "Its lowest proposed path had no saddle. Any further barrier is the height of a pose on that path over the lowest one.", "rev-vdW-DF2": [0.67, 3.1, 5.1, 6.6], "r²SCAN+rVV10": [0.7, 1.19, 2.4, 4.5, 6.1], "optB88-vdW": [0.7, 1.16, 2.6, 4.8, 6.3], "RPBE": [0.77, 1.26, 1.6, 3.9, 5.5], "log10_prefactor": 15.0}, {"step": "cyclo[CCHCHCHCHCH]* → CHCHCHCHCCH*", "times": "2", "rev-vdW-DF2": [-0.45, 0.55, 7.7, 8.7, 9.4], "r²SCAN+rVV10": [-0.5, 0.58, 7.4, 8.4, 9.2], "optB88-vdW": [-0.41, 0.58, 7.4, 8.4, 9.2], "RPBE": [-0.4, 0.6, 7.3, 8.3, 9.1], "bonds_at_the_saddle": "C–C 2.07 Å", "log10_prefactor": 13.6}, {"step": "CHCHCHCHCCH* → CHCCHCHCCH* + H*", "times": "2", "rev-vdW-DF2": [-1.06, 0.15, 13.0, 13.0, 13.0], "r²SCAN+rVV10": [-1.14, 0.17, 12.8, 12.8, 12.8], "optB88-vdW": [-0.9, 0.35, 10.9, 11.2, 11.5], "RPBE": [-0.81, 0.44, 9.9, 10.4, 10.8], "bonds_at_the_saddle": "C–H 1.43 Å", "log10_prefactor": 14.3}, {"step": "CHCCHCHCCH* → CHCCHCHCC* + H*", "times": "2", "rev-vdW-DF2": [-0.26, 0.56, 8.4, 9.2, 9.9], "r²SCAN+rVV10": [-0.31, 0.57, 8.2, 9.1, 9.8], "optB88-vdW": [-0.26, 0.59, 8.0, 8.9, 9.6], "RPBE": [-0.29, 0.56, 8.3, 9.2, 9.8], "bonds_at_the_saddle": "C–H 1.54 Å", "log10_prefactor": 14.1}, {"step": "CHCCHCHCC* → CCCHCHCC* + H*", "times": "2", "rev-vdW-DF2": [-0.22, 0.54, 8.5, 9.3, 10.0], "r²SCAN+rVV10": [-0.27, 0.54, 8.5, 9.4, 10.0], "optB88-vdW": [-0.22, 0.58, 8.1, 9.0, 9.7], "RPBE": [-0.25, 0.55, 8.4, 9.3, 9.9], "bonds_at_the_saddle": "C–H 1.52 Å", "log10_prefactor": 14.1}, {"step": "CCCHCHCC* → CHCHCC* + C2*", "times": "2", "rev-vdW-DF2": [-0.01, 1.27, 0.2, 2.4, 4.1], "r²SCAN+rVV10": [-0.14, 1.25, 0.3, 2.6, 4.2], "optB88-vdW": [0.0, 1.31, -0.3, 2.0, 3.7], "RPBE": [-0.04, 1.34, -0.6, 1.8, 3.5], "bonds_at_the_saddle": "C–C 1.68 Å", "log10_prefactor": 13.6}, {"step": "CHCHCC* → C2H2* + C2*", "times": "2", "rev-vdW-DF2": [-0.66, 0.55, 7.6, 8.5, 9.2], "r²SCAN+rVV10": [-0.75, 0.56, 7.5, 8.5, 9.2], "optB88-vdW": [-0.54, 0.57, 7.4, 8.4, 9.1], "RPBE": [-0.45, 0.58, 7.3, 8.3, 9.0], "bonds_at_the_saddle": "C–C 1.86 Å", "log10_prefactor": 13.4}, {"step": "C2H2* → CHC* + H*", "times": "2", "rev-vdW-DF2": [-0.32, 0.51, 8.8, 9.6, 10.2], "r²SCAN+rVV10": [-0.39, 0.51, 8.8, 9.6, 10.1], "optB88-vdW": [-0.33, 0.54, 8.4, 9.3, 9.9], "RPBE": [-0.34, 0.52, 8.7, 9.5, 10.1], "bonds_at_the_saddle": "C–H 1.56 Å", "log10_prefactor": 14.1}, {"step": "CHC* → C2* + H*", "times": "2", "rev-vdW-DF2": [-0.3, 0.45, 9.4, 10.1, 10.6], "r²SCAN+rVV10": [-0.37, 0.44, 9.4, 10.1, 10.6], "optB88-vdW": [-0.32, 0.48, 9.1, 9.8, 10.3], "RPBE": [-0.32, 0.45, 9.3, 10.0, 10.5], "bonds_at_the_saddle": "C–H 1.50 Å", "log10_prefactor": 14.0}, {"step": "2 H* → H2*", "times": "6", "rev-vdW-DF2": [0.9, 1.0, 2.9, 4.7, 6.0], "r²SCAN+rVV10": [1.05, 1.12, 1.6, 3.7, 5.1], "optB88-vdW": [0.91, 1.03, 2.6, 4.5, 5.8], "RPBE": [0.9, 1.0, 2.9, 4.7, 6.0], "bonds_at_the_saddle": "H–H 1.21 Å", "log10_prefactor": 13.5}, {"step": "H2* → H2(g)", "times": "6", "rev-vdW-DF2": [0.22, 0.22, 12.4, 12.7, 12.9], "r²SCAN+rVV10": [0.3, 0.3, 11.6, 12.0, 12.3], "optB88-vdW": [0.19, 0.19, 12.8, 13.0, 13.1], "RPBE": [0.03, 0.03, 13.0, 13.1, 13.1], "log10_prefactor": 14.7}, {"step": "Mo* → Mo(s)", "reaction_energy_eV": {"rev-vdW-DF2": -0.21, "r²SCAN+rVV10": -0.24, "optB88-vdW": -0.19, "RPBE": -0.17}}]}, {"dose": "H2O", "sum": "24 H2O(g) + 6 C2* → 12 CO2(g) + 24 H2(g)", "steps": [{"step": "H2O(g) → H2O*", "times": "24", "rev-vdW-DF2": [-0.77, 0.0, 5.3, 5.2, 5.2], "r²SCAN+rVV10": [-0.89, 0.0, 5.3, 5.2, 5.2], "optB88-vdW": [-0.77, 0.0, 5.3, 5.2, 5.2], "RPBE": [-0.41, 0.0, 5.3, 5.2, 5.2]}, {"step": "CCO* → CO* + C*", "times": "6", "rev-vdW-DF2": [0.58, 0.72, 5.8, 7.1, 8.0], "r²SCAN+rVV10": [0.63, 0.75, 5.5, 6.9, 7.8], "optB88-vdW": [0.54, 0.69, 6.2, 7.4, 8.3], "RPBE": [0.52, 0.65, 6.6, 7.7, 8.6], "bonds_at_the_saddle": "C–C 2.15 Å", "log10_prefactor": 13.5}, {"step": "CO2* → CO2(g)", "times": "12", "rev-vdW-DF2": [2.0, 2.0, -4.9, -1.3, 1.3], "r²SCAN+rVV10": [2.23, 2.23, -7.4, -3.3, -0.4], "optB88-vdW": [2.03, 2.03, -5.2, -1.5, 1.1], "RPBE": [1.29, 1.29, 2.6, 5.0, 6.6], "log10_prefactor": 16.4}, {"step": "C2* + O* → CCO*", "times": "6", "rev-vdW-DF2": [1.1, 1.76, -5.7, -2.5, -0.2], "r²SCAN+rVV10": [1.18, 1.82, -6.4, -3.0, -0.7], "optB88-vdW": [1.12, 1.76, -5.7, -2.5, -0.2], "RPBE": [0.87, 1.62, -4.3, -1.2, 0.9], "bonds_at_the_saddle": "C–O 1.70 Å", "log10_prefactor": 13.0}, {"step": "H2* → H2(g)", "times": "24", "values": "as above"}, {"step": "H2O* + O* → 2 OH*", "times": "24", "rev-vdW-DF2": [-0.44, 0.0, 13.0, 13.1, 13.1], "r²SCAN+rVV10": [-0.56, 0.0, 13.0, 13.1, 13.1], "optB88-vdW": [-0.51, 0.0, 13.0, 13.1, 13.1], "RPBE": [-0.54, 0.0, 13.0, 13.1, 13.1], "bonds_at_the_saddle": "O–H 1.13 Å, H–O 1.32 Å", "log10_prefactor": 13.1}, {"step": "OH* → H* + O*", "times": "48", "rev-vdW-DF2": [-0.62, 0.87, 5.6, 7.0, 7.9], "r²SCAN+rVV10": [-0.64, 0.98, 4.5, 6.0, 7.1], "optB88-vdW": [-0.6, 0.94, 4.9, 6.4, 7.4], "RPBE": [-0.4, 1.01, 4.2, 5.7, 6.9], "bonds_at_the_saddle": "O–H 1.35 Å", "log10_prefactor": 14.6}, {"step": "C* + O* → CO*", "times": "6", "rev-vdW-DF2": [0.9, 1.55, -2.9, -0.1, 1.9], "r²SCAN+rVV10": [0.99, 1.65, -4.0, -1.0, 1.2], "optB88-vdW": [0.9, 1.55, -3.0, -0.1, 1.9], "RPBE": [0.62, 1.44, -1.8, 0.8, 2.7], "bonds_at_the_saddle": "C–O 1.76 Å", "log10_prefactor": 13.5}, {"step": "CO* + O* → CO2*", "times": "12", "rev-vdW-DF2": [0.59, 1.16, 0.4, 2.6, 4.1], "r²SCAN+rVV10": [0.58, 1.12, 0.9, 2.9, 4.4], "optB88-vdW": [0.52, 1.18, 0.2, 2.4, 4.0], "RPBE": [0.25, 1.17, 0.3, 2.5, 4.0], "bonds_at_the_saddle": "O–C 1.57 Å", "log10_prefactor": 12.8}, {"step": "2 H* → H2*", "times": "24", "values": "as above"}]}]}, "competing_reactions": {"fastest_steps_of_each_reactant_and_ligand": {"Mo(C6H6)2*": [{"step": "Mo(C6H6)2* → Mo(cyclo[CCHCHCHCHCH])(C6H6)* + H*", "values": "as above"}, {"step": "Mo(C6H6)2* → Mo(C6H6)2(g)", "rev-vdW-DF2": [1.42, 1.42, 1.2, 3.9, 5.7], "r²SCAN+rVV10": [1.73, 1.73, -2.1, 1.1, 3.3], "optB88-vdW": [1.37, 1.37, 1.7, 4.3, 6.0], "RPBE": [-0.3, 0.0, 13.0, 13.1, 13.1], "log10_prefactor": 16.3}, {"step": "Mo(C6H6)2* → Mo(C6H6)* + C6H6*", "note": "Its top isn't a converged saddle, but is held where a learned potential's was.", "rev-vdW-DF2": [-4.2, -3.0, -0.2, 1.8], "r²SCAN+rVV10": [-4.49, -3.0, -0.2, 1.8], "optB88-vdW": [-4.08, 1.53, -2.6, 0.1, 2.0], "RPBE": [-3.66, 1.53, -2.7, 0.1, 2.0], "log10_prefactor": 13.5}], "H2O*": [{"step": "H2O* + O* → 2 OH*", "values": "as above"}, {"step": "H2O* → OH* + H*", "rev-vdW-DF2": [-1.06, 0.47, 9.2, 9.8, 10.2], "r²SCAN+rVV10": [-1.2, 0.54, 8.5, 9.2, 9.7], "optB88-vdW": [-1.12, 0.47, 9.2, 9.8, 10.2], "RPBE": [-0.94, 0.56, 8.2, 8.9, 9.5], "bonds_at_the_saddle": "O–H 1.32 Å", "log10_prefactor": 13.9}, {"step": "H2O* → H2O(g)", "rev-vdW-DF2": [0.77, 0.77, 7.4, 8.6, 9.5], "r²SCAN+rVV10": [0.89, 0.89, 6.1, 7.6, 8.6], "optB88-vdW": [0.77, 0.77, 7.4, 8.7, 9.5], "RPBE": [0.41, 0.41, 11.2, 11.8, 12.2], "log10_prefactor": 15.4}], "C6H6*": [{"step": "C6H6* → cyclo[CCHCHCHCHCH]* + H*", "rev-vdW-DF2": [0.07, 1.04, 3.4, 5.2, 6.5], "r²SCAN+rVV10": [-0.01, 1.14, 2.3, 4.3, 5.7], "optB88-vdW": [0.16, 0.98, 4.1, 5.7, 6.9], "RPBE": [0.18, 1.01, 3.7, 5.5, 6.7], "bonds_at_the_saddle": "C–H 1.78 Å", "log10_prefactor": 14.3}, {"step": "C6H6* → C6H6(g)", "rev-vdW-DF2": [1.95, 1.95, -4.7, -1.0, 1.5], "r²SCAN+rVV10": [2.27, 2.27, -8.1, -3.8, -0.8], "optB88-vdW": [1.79, 1.79, -3.0, 0.4, 2.8], "RPBE": [0.43, 0.43, 11.5, 12.4, 13.0], "log10_prefactor": 16.2}]}, "the_precursor_alone": {"about": "One dose and purge of the precursor on the clean face at 400 °C, in rev-vdW-DF2's simulation.", "gases_given_off_less_taken_up_per_nm2": {"H2(g)": 6.0, "Mo(C6H6)2(g)": -1.0}, "left_on_each_nm2": {"C2*": 5.8, "Mo*": 0.97, "CCCHCHCC*": 0.084}, "one_of_its_routes": "Mo(C6H6)2(g) → Mo(s) + 6 H2(g) + 6 C2*", "steps": [{"step": "Mo(C6H6)2(g) → Mo(C6H6)2*", "values": "as above"}, {"step": "Mo(C6H6)2* → Mo(cyclo[CCHCHCHCHCH])(C6H6)* + H*", "values": "as above"}, {"step": "Mo(cyclo[CCHCHCHCHCH])(C6H6)* → Mo(C6H6)* + cyclo[CCHCHCHCHCH]*", "values": "as above"}, {"step": "Mo(C6H6)* → Mo(cyclo[CCHCHCHCHCH])* + H*", "values": "as above"}, {"step": "Mo(cyclo[CCHCHCHCHCH])* → Mo* + cyclo[CCHCHCHCHCH]*", "values": "as above"}, {"step": "cyclo[CCHCHCHCHCH]* → CHCHCHCHCCH*", "times": "2", "values": "as above"}, {"step": "CHCHCHCHCCH* → CHCCHCHCCH* + H*", "times": "2", "values": "as above"}, {"step": "CHCCHCHCCH* → CHCCHCHCC* + H*", "times": "2", "values": "as above"}, {"step": "CHCCHCHCC* → CCCHCHCC* + H*", "times": "2", "values": "as above"}, {"step": "CCCHCHCC* → CHCHCC* + C2*", "times": "2", "values": "as above"}, {"step": "CHCHCC* → C2H2* + C2*", "times": "2", "values": "as above"}, {"step": "C2H2* → CHC* + H*", "times": "2", "values": "as above"}, {"step": "CHC* → C2* + H*", "times": "2", "values": "as above"}, {"step": "2 H* → H2*", "times": "6", "values": "as above"}, {"step": "H2* → H2(g)", "times": "6", "values": "as above"}, {"step": "Mo* → Mo(s)", "values": "as above"}]}, "by_thermodynamics": {"about": "Each reactant's most favourable overall reaction by itself or with the film, whatever its rate, among the calculated solids and this network's gases, by rev-vdW-DF2's free energy at 300 °C.", "Mo(C6H6)2": {"reaction": "23 Mo(s) + Mo(C6H6)2(g) → 12 Mo2C(s) + 6 H2(g)", "electronic energy, and free energy at 200, 300 and 400 °C with each gas at 1 bar, in eV": {"rev-vdW-DF2": [-8.55, -12.9, -13.48, -14.09], "r²SCAN+rVV10": [-7.4, -11.75, -12.33, -12.94], "optB88-vdW": [-7.96, -12.31, -12.89, -13.5], "RPBE": [-5.19, -9.54, -10.11, -10.73]}, "agreement": "The functionals agree on the sign at 300 °C, where they differ by up to 3.37 eV, or 28% of its mean size."}, "H2O": {"reaction": "1/2 Mo(s) + H2O(g) → 1/2 MoO2(s) + H2(g)", "electronic energy, and free energy at 200, 300 and 400 °C with each gas at 1 bar, in eV": {"rev-vdW-DF2": [-0.71, -0.67, -0.63, -0.59], "r²SCAN+rVV10": [-0.76, -0.72, -0.67, -0.63], "optB88-vdW": [-0.9, -0.86, -0.81, -0.77], "RPBE": [-0.23, -0.19, -0.15, -0.11]}, "agreement": "The functionals agree on the sign at 300 °C, where they differ by up to 0.66 eV, or 117% of its mean size."}}, "decomposition_in_the_gas": {"method": "Single points in Gaussian bases in our DFT code, on PBE0-D3(BJ) structures, for the single steps that a search with the learned potential OrbMol-v2 found likeliest. Saddles have transition-state theory's rates, and bonds that break without one a ceiling, from rejoining at every collision. The rates are for 10 Pa of the vapour in 100 Pa of N2, and are forward ones alone, so less is lost where the products rejoin. Surfaces, chains and routes of several steps aren't counted, and can be far faster. Against 5 measured rates of silanes' and aluminium alkyls' eliminations at high pressure, the rates were off by a mean factor of 18.1 in ωB97M-V, 19.8 in PBE0-D3(BJ) and 86.0 in r²SCAN-D4. As free-energy barriers, in ωB97M-V, 8 differences between them of over 0.2 eV (0.68 on average) were 29% off, and 100% had the right sign. So ωB97M-V missed our pass mark (tenfold, with differences under 50% off and 85% right in sign). No transition metal's rate was checked, nor the slowing at low pressure. These rates aren't in the simulation.", "Mo(C6H6)2": {"fastest_at_400_°C": "Mo(C6H6)2 → Mo(C6H6) + C6H6", "doubts": ["Some of these results are doubtful; see the notes after them."], "log10 of a ceiling on the calculated channels' forward rate per second at 200, 300 and 400 °C": {"ωB97M-V": [-17.1, -10.8, -6.5], "PBE0-D3(BJ)": [-18.5, -12.0, -7.5], "r²SCAN-D4": [-19.0, -12.4, -7.8], "ωB97M(2)": [-22.4, -15.2, -10.2], "CCSD(T)": [-21.3, -14.3, -9.4]}, "notes_on_the_results": {"doubts": ["ωB97M-V's energy of Mo(C6H6)2 → Mo(C6H6) + C6H6 is 38 kJ/mol below CCSD(T)'s 370 (both electronic), so the main value is unsure."]}}, "H2O": {"fastest_at_400_°C": "H2O → OH + H", "log10 of a ceiling on the calculated channels' forward rate per second at 200, 300 and 400 °C": {"ωB97M-V": [-45.4, -36.0, -29.4], "PBE0-D3(BJ)": [-44.1, -35.0, -28.5], "r²SCAN-D4": [-44.1, -34.9, -28.5], "ωB97M(2)": [-45.7, -36.3, -29.6], "CCSD(T)": [-45.7, -36.3, -29.6]}}}}, "simulated_growth": {"about": "Simulated every 25 °C. Growth is the metal's atoms a nm² in the last cycle, and counts from 0.15. It's unlimited, as in chemical vapour deposition, if it's over 30 or if a dose of the precursor by itself still deposits over a quarter as much after 200 to 1,900 s of it, on the shared steps, which lack any traps or routes that this cycle's add. That deposit may then still be changing, by tenfold or more. What one reactant deposits otherwise is named at about that share, and etching is a net loss of the metal. Such rates assume an endless supply of gas. Self-limited growth needn't be saturated, since the cycle may clear the residues that stop a reactant by itself. A window is where growth is self-limited, the metal's share of the deposit is within 9 at.% of the film's, the precursor doesn't go on depositing with its residues, and no foreign solid is named. One is named only if it's favoured at the end of every dose (in unlimited growth, of the precursor's), among the elements and the incomplete set of compounds, nearly all binary, that were calculated. The face also has to hold over one atom a nm² of each of its foreign elements, even if only in whole ligands, so a solid may be favoured within a window too. Of several, the one that gains most for each of its atoms is named, though another may be more stable. All four functionals put every checked deposition from a halide, a carbonyl or RuO4 too far uphill, by about half of its enthalpy's mean size, so a lack of growth, or etching, may be false even where they agree.", "doubt": "The precursor's carbon has no sink in the model's main runs, so any that stays shuts the face, and limits the growth by assumption. A lack of deposition by the precursor alone, or a window's upper end, is therefore no sign that it's stable. In the other limit, if its carbon can also become graphite with no barrier, which may be too easy, the precursor alone first goes on depositing at 250 °C in rev-vdW-DF2. Only bare C atoms and chains become graphite, so any other fragments can jam the face, and delay that by over 100 K. Near or below the simulated amounts of O*, DFT's layers rebuild the face or react, so their saturation is unsure, and a real face may go on reacting. Whether rev-vdW-DF2 has a window rests on which adsorbates are assumed to crowd each other.", "rev-vdW-DF2": {"outcomes": {"50 °C": "no growth of Mo, with solid MoO2 favoured", "75 to 125 °C": "no growth of Mo, with solid C favoured", "150 °C": "no growth of Mo, with solid MoO2 favoured", "175 to 300 °C": "self-limited growth, with solid MoO2 favoured", "325 to 650 °C": "self-limited growth"}, "°C": [100, 150, 200, 250, 300, 350, 400], "Mo in a cycle": [0, 0.094, 1.1, 1.5, 1.5, 1.6, 1.6], "Mo from the precursor alone, with no sink for its carbon": [0, 0, 0, 0, 0, 0, 0], "Mo from the precursor alone, if its residues can form solids, and its carbon graphite, with no barrier": [0, 0, 0.11, 0.17, 0.28, 0.41, 0.6], "C left in broken ligands by its first dose": [16, 17, 15, 14, 13, 12, 12], "at_150_°C_where_the_cycles_give_no_growth": {"left_on_each_nm2": {"O*": 16, "C2*": 2.6, "CCO*": 1.9, "CO2*": 0.94}, "most_limiting_step": "OH* → H* + O*, in the dose and purge of H2O. Its barrier on the bare face is 0.87 eV. Made ten times faster both ways, it raises the growth a few cycles later from 0.094 to 0.22, the most of 20 tried that pile up no residue. Over the last 20 of 200 more cycles the mean growth is 0.22 with that haste, and 0.094 without."}}, "r²SCAN+rVV10": {"outcomes": {"50 °C": "no growth of Mo, with solid MoO2 favoured", "75 °C": "no growth of Mo, with solid MoC favoured", "100 to 150 °C": "no growth of Mo, with solid C favoured", "175 °C": "no growth of Mo, with solid MoO2 favoured", "200 to 350 °C": "self-limited growth, with solid MoO2 favoured", "375 to 650 °C": "self-limited growth"}, "°C": [100, 150, 200, 250, 300, 350, 400], "Mo in a cycle": [0, 0, 0.28, 1.4, 1.6, 1.5, 1.6], "Mo from the precursor alone, with no sink for its carbon": [0, 0, 0, 0, 0, 0, 0], "Mo from the precursor alone, if its residues can form solids, and its carbon graphite, with no barrier": [0.01, 0, 0.057, 0.096, 0.16, 0.23, 0.35], "still_changing_in_the_last_cycle": "75 °C", "C left in broken ligands by its first dose": [16, 14, 13, 13, 13, 12, 12], "at_175_°C_where_the_cycles_give_no_growth": {"left_on_each_nm2": {"O*": 20, "CCO*": 3.1, "H*": 1.6, "C2*": 1.3}, "most_limiting_step": "OH* → H* + O*, in the dose and purge of H2O. Its barrier on the bare face is 0.98 eV. Made ten times faster both ways, it raises the growth a few cycles later from 0.073 to 0.14, the most of 19 tried that pile up no residue. Over the last 20 of 200 more cycles the mean growth is 0.14 with that haste, and 0.073 without."}}, "optB88-vdW": {"outcomes": {"50 to 75 °C": "no growth of Mo, with solid MoO2 favoured", "100 °C": "no growth of Mo, with solid C favoured", "125 to 150 °C": "no growth of Mo, with solid MoO2 favoured", "175 to 325 °C": "self-limited growth, with solid MoO2 favoured", "350 to 650 °C": "self-limited growth"}, "°C": [100, 150, 200, 250, 300, 350, 400], "Mo in a cycle": [0, 0.068, 0.94, 1.7, 1.6, 1.6, 1.7], "Mo from the precursor alone, with no sink for its carbon": [0, 0, 0, 0, 0, 0, 0], "Mo from the precursor alone, if its residues can form solids, and its carbon graphite, with no barrier": [0, 0, 0, 1.0, 1.2, 1.4, 1.6], "still_changing_in_the_last_cycle": "75 °C", "C left in broken ligands by its first dose": [14, 14, 14, 14, 14, 13, 13], "at_150_°C_where_the_cycles_give_no_growth": {"left_on_each_nm2": {"O*": 18, "C2*": 3.7, "CO2*": 1.5, "C*": 0.72}, "most_limiting_step": "Mo(C6H6)* → Mo* + C6H6*, in the dose and purge of Mo(C6H6)2. Its barrier on the bare face is 0.97 eV. Made ten times faster both ways, it raises the growth a few cycles later from 0.068 to 0.14, the most of 18 tried that pile up no residue. Over the last 20 of 200 more cycles the mean growth is 0.18 with that haste, and 0.068 without. It makes a bare adatom, which real growth may not need."}}, "RPBE": {"outcomes": {"50 to 100 °C": "no growth of Mo", "125 °C": "no growth of Mo, with solid MoO2 favoured", "150 to 650 °C": "no growth of Mo, with solid Mo4O11 favoured"}, "°C": [100, 150, 200, 250, 300, 350, 400], "Mo in a cycle": [0, 0, 0, 0, 0, 0, 0], "Mo from the precursor alone, with no sink for its carbon": [0, 0, 0, 0, 0, 0, 0], "Mo from the precursor alone, if its residues can form solids, and its carbon graphite, with no barrier": [0, 0, 0, 0, 0, 0, 0], "C left in broken ligands by its first dose": [0, 0, 0, 0, 0, 0, 0], "at_400_°C_where_the_cycles_give_no_growth": {"left_on_each_nm2": {"O*": 23, "Mo*": 1.9}, "most_limiting_step": "Mo(C6H6)2* → Mo(cyclo[CCHCHCHCHCH])(C6H6)* + H*, in the dose and purge of Mo(C6H6)2. Its barrier on the bare face is 0.63 eV. Made ten times faster both ways, it raises the growth a few cycles later from 0.00019 to 0.0019, the most of 25 tried that pile up no residue. Over the last 20 of 200 more cycles the mean growth is 0.0019 with that haste, and 0.00019 without."}}, "rev-vdW-DF2, if every adsorbate crowds every other": {"50 to 225 °C": "no growth of Mo, with solid C favoured", "250 to 650 °C": "no growth of Mo, with solid MoO2 favoured"}}, "one_simulated_cycle": {"about": "Cycle 3 of rev-vdW-DF2's simulation at 375 °C, on each nm². Only the largest amounts are given.", "doses": [{"dose": "Mo(C6H6)2", "gases_given_off_less_taken_up": {"H2(g)": 9.6, "CO2(g)": 6.2, "Mo(C6H6)2(g)": -1.6, "CO(g)": 1.5, "C6H6(g)": 0.012}, "left_after_its_purge": {"O*": 9.6, "C2*": 5.8, "Mo*": 0.84}}, {"dose": "H2O", "gases_given_off_less_taken_up": {"H2(g)": 37, "H2O(g)": -37, "CO2(g)": 12, "CO(g)": 0.013}, "left_after_its_purge": {"O*": 23, "Mo*": 0.84}}]}, "simulated_window_up_to_400_°C": {"rev-vdW-DF2": "325 to 400 °C", "r²SCAN+rVV10": "375 to 400 °C", "optB88-vdW": "350 to 400 °C", "RPBE": "none", "agreement": "The functionals disagree on whether there is one.", "rev-vdW-DF2, if every adsorbate crowds every other": "none", "what the precursor's own deposition leaves of each window if its carbon can also become graphite with no barrier": {"rev-vdW-DF2": "325 °C", "r²SCAN+rVV10": "375 to 400 °C", "optB88-vdW": "none"}, "caveat": "Within rev-vdW-DF2's window, a long dose of the precursor by itself favours solid C. It might go on decomposing on that solid, which the model can't show, so a real window may end far lower.", "solids_within_a_cycle": "At 375 °C rev-vdW-DF2 favours solid C after Mo(C6H6)2, by 0.51 eV an atom; and MoO2 after H2O, by 0.63 eV an atom. The model keeps such atoms on top, for another dose to remove, so a real film may be less pure, or that solid.", "self-limited growth, without the window's other conditions": {"rev-vdW-DF2": "175 to 400 °C", "r²SCAN+rVV10": "200 to 400 °C", "optB88-vdW": "175 to 400 °C", "RPBE": "none"}}}